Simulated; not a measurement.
{"formula": "YSbSe3", "space_group": "P2_1/m", "property": "point defect", "of": {"defect": "Sn on Sb's site"}, "method": {"name": "r²SCAN+rVV10 supercell at one k-point, searched from several starting structures in PBEsol, corrected for its size, and set against HSE06's band edges", "program": "VASP 6.6.1, with our DFT code for the band edges and the permittivity, and pydefect 0.10.1 for the correction"}, "notes": ["Charges from +1 to −1 were calculated, in a supercell of 50 atoms whose images lie 10.9 Å apart. There, at one mean-value k-point, away from Γ, VASP relaxed nine defect structures with PBEsol, and then, with r²SCAN+rVV10, the best at each charge that the defect held. A relaxation stops, often at its first step in the second functional, once it is predicted to gain under 4 meV more in the first or 8 meV in the second, and that gain is counted. One that runs out of steps may have up to 50 meV left. The size correction (after Kumagai and Oba) uses a static permittivity of 8 to 28 by axis.", "The remaining notes are on the crystal's structure and ground state.", "Without spin–orbit coupling, a narrow gap in r²SCAN+rVV10 of a compound of Sb, Te, Hg or Tl can be too wide as well as too narrow."], "caution": "Some of these results are doubtful; see the notes after them.", "structure": {"cell": {"a": 7.237, "b": 4.044, "c": 9.69, "beta": 90.37}, "sites": [["Y", "2e", 0.0745, 0.25, 0.1839], ["Sb", "2e", 0.4128, 0.25, 0.7979], ["Se", "2e", 0.1, 0.25, 0.6569], ["Se", "2e", 0.4211, 0.25, 0.3424], ["Se", "2e", 0.7718, 0.25, 0.9921]], "relaxed_in": "r²SCAN+rVV10", "starting_structure": "a calculated one from the Alexandria database"}, "values": {"host_band_gap_eV": 1.33, "stable_charges": [1, 0, -1], "transition_levels": [{"charges": "+1/0", "above_valence_band_eV": 0.12, "below_conduction_band_eV": 1.21}, {"charges": "0/-1", "above_valence_band_eV": 0.33, "below_conduction_band_eV": 1.01}], "formation_energy_with_fermi_level_at_valence_band_top_eV": {"+1": 0.32, "0": 0.44, "-1": 0.76}, "formation_energy_with_fermi_level_in_mid_gap_eV": 0.09, "growth_for_these_energies": {"favours_the_defect": "most", "chemical_potentials_from_elements_at_0_K_eV": {"Sn": -0.58, "Sb": -0.16}, "in_equilibrium_with": ["the phases into which the crystal would decompose, in its place", "solid Sb₂Se₃ from the Materials Project", "solid SnSe₂ from the Materials Project", "solid SnSe from the Materials Project"]}, "unpaired_electrons": {"+1": 0, "0": 1, "-1": 0}, "capture_of_a_carrier": {"charge_before": 0, "captures": "electron", "zero_phonon_line_eV": 1.01, "relaxation_energy_eV": 0.28, "mean_phonon_energy_meV": 20, "huang_rhys_factor": 14.1, "classical_barrier_to_nonradiative_capture_eV": 0.46, "emission_peak_if_radiative_eV": 0.73, "emission_width_at_300_K_eV": 0.29}}, "ground_state": {"method": "r²SCAN+rVV10", "program": "our DFT code", "energy_above_hull_meV_per_atom": 30, "magnetic_order": "none"}, "notes_on_the_results": {"notes": ["Aligned by the mean electrostatic potential, HSE06's valence-band top lies 0.14 eV below r²SCAN+rVV10's, and its conduction-band bottom 0.16 eV above r²SCAN+rVV10's, whose gap is 1.03 eV with the supercell's settings. These values leave out spin–orbit coupling, which narrows the ground state's gap by 0.05 eV. Unless it is said below, a deep level stays put while those edges move, so its depth changes by that edge's shift.", "At a charge of −1, it has 6 Se at 2.78 to 3.20 Å, where Sb had 6 Se at 2.64 to 3.20 Å. At a charge of 0, with one unpaired electron and 51% of the atoms' spin on one Sn and two Se, it has 6 Se at 2.67 to 3.18 Å, where Sb had 6 Se at 2.64 to 3.20 Å. At a charge of +1, it has 6 Se at 2.62 to 3.06 Å, where Sb had 6 Se at 2.64 to 3.20 Å.", "These energies put the crystal 30 meV per atom above its competing phases of other formulas, so it is taken as level with them, which narrows the chemical potentials' range or fixes them.", "At a charge of 0 the defect can capture an electron from the conduction-band bottom, which frees 1.01 eV. The atoms then move, by 2.4 amu^½ Å in mass-weighted distance, and give 0.28 eV to phonons, so the emission peaks at 0.73 eV. Of that relaxation, 0.10 eV is the correction for the cell's size, mostly for the ions' polarisation beyond it. The motion and its forces are only those within the cell. By the forces that set off that motion, the phonons' mean energy is 20 meV, and so the Huang–Rhys factor is 14. That makes the band 0.18 eV wide at half its height in the cold, and 0.29 eV at 300 K. The two states' parabolas cross 0.46 eV up, which is the classical barrier to capture without light. Any error in HSE06's gap passes into these energies. Stiff modes rule the phonons' mean energy, so the Huang–Rhys factor is a lower bound. In our tests in GaN, this method's emission peaks were 0.15 to 0.9 eV too low.", "With the Fermi level less than 0.57 eV below the conduction-band bottom its energy is below zero, so it would form until it had pushed the Fermi level back.", "The level (+1/0) lies inside r²SCAN's own valence band, and would leave the gap if it moved with that edge to HSE06's. The charge 0 is stable by only 0.10 eV, which is within this method's error, so it may not be stable at all. Only the nearest neighbours are listed, so longer bonds may be left out."], "on_the_method": {"known_error": "Twenty donors' levels were 0.15 eV from measured ones on average, but the seven deeper than 0.1 eV were 0.4 off and the worst 1.4; formation energies were 0.5 eV off for Schottky and Frenkel pairs, nearly all in halides, and a like calculation of neutral oxygen vacancies was 0.8 eV off."}}, "run_times": {"this_property": ["Our DFT code, r²SCAN single point, 2 runs (10 atoms): 13 s (36 k-points) and 20 s (140 k-points) on 4 vCPUs (AMD EPYC).", "Our DFT code, r²SCAN single point with band energies (10 atoms, 36 k-points, bands at 86 k-points): 12 s on 16 vCPUs (AMD EPYC).", "Our DFT code, r²SCAN single point with band energies, 2 runs (10 atoms, 36 k-points): 12 s (bands at 22 k-points) and 22 s (bands at 29 k-points) on 4 vCPUs (AMD EPYC).", "Our DFT code, HSE06 single point with band energies (10 atoms, 72 k-points, bands at 3 k-points): 4.0 min on 16 vCPUs (Intel Xeon).", "Our DFT code, r²SCAN single point with band energies (10 atoms, 72 k-points, bands at 4 k-points): 11 s on 4 vCPUs (Intel Xeon 6975P-C).", "Our DFT code, r²SCAN DFPT Γ-point phonons, permittivity and Born charges with their ground state (10 atoms, 96 k-points, further k-points of its own for the field's response): 68 s on 16 vCPUs (AMD EPYC).", "pydefect, finite-size charge corrections, 10 runs: 2 to 3 s each on 4 vCPUs (AMD EPYC), summing to 21 s.", "Its runs, timed or not, include those on the perfect crystal, and any on an element, but not those behind its hull of competing phases."]}}